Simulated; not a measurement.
{"formula": "V2MoMn3B4", "space_group": "Amm2", "property": "electric field gradients and quadrupole couplings", "method": {"name": "r²SCAN", "program": "dft", "known_error": "In our tests on 74 crystals, none a known magnet or with a U, 83 quadrupole couplings lay typically 10% from the measured ones, but small ones can be far off, and in four salts with nearly degenerate d orbitals Fe's Mössbauer splittings were mostly 1.6 to 3 times too large."}, "notes": ["The gradients are for atoms at rest. Vzz is the tensor's principal value of largest size. A coupling is the size of eQVzz/h, for the isotope's tabulated quadrupole moment Q (Stone, IAEA, INDC(NDS)-0833, 2021). A site's number counts its element's sites in the structure's order.", "The gradients are those of the magnetic state, whose order, uneven filling of the orbitals or slight distortion can give a site a gradient or an asymmetry that the structure's symmetry forbids. Where it makes a site's atoms differ, the largest is given. An NQR line leaves out the hyperfine field of that order, which would split it.", "The remaining notes are on the crystal's structure and ground state.", "r²SCAN can give a metal moments that are too large, or that the real one lacks, and can choose the wrong order."], "caution": "Some of these results are doubtful; see the notes after them.", "values": {"sites": {"V": {"Vzz_1e21_V_per_m2": -1.0, "asymmetry": 1.0, "isotope": "51V", "quadrupole_coupling_size_MHz": 1.25, "highest_NQR_line_MHz": 0.24}, "Mo": {"Vzz_1e21_V_per_m2": -2.48, "asymmetry": 0.64, "isotope": "95Mo", "quadrupole_coupling_size_MHz": 1.32, "highest_NQR_line_MHz": 0.37}, "Mn1": {"Vzz_1e21_V_per_m2": 0.78, "asymmetry": 0.89, "isotope": "55Mn", "quadrupole_coupling_size_MHz": 6.24, "highest_NQR_line_MHz": 1.68}, "Mn2": {"Vzz_1e21_V_per_m2": -0.93, "asymmetry": 0.36, "isotope": "55Mn", "quadrupole_coupling_size_MHz": 7.44, "highest_NQR_line_MHz": 2.18}, "B1": {"Vzz_1e21_V_per_m2": 0.2, "asymmetry": 0.49, "Vzz_axis": "along b", "isotope": "11B", "quadrupole_coupling_size_MHz": 0.194, "highest_NQR_line_MHz": 0.101}, "B2": {"Vzz_1e21_V_per_m2": 0.1, "asymmetry": 0.43, "Vzz_axis": "along a", "isotope": "11B", "quadrupole_coupling_size_MHz": 0.094, "highest_NQR_line_MHz": 0.048}, "B3": {"Vzz_1e21_V_per_m2": 0.24, "asymmetry": 0.99, "isotope": "11B", "quadrupole_coupling_size_MHz": 0.238, "highest_NQR_line_MHz": 0.137}}}, "structure": {"cell": {"a": 3.069, "b": 8.03, "c": 7.887}, "sites": [["V", "4d", 0, 0.1776, 0], ["Mo", "2a", 0, 0, 0.3263], ["Mn", "2a", 0, 0, 0.6813], ["Mn", "4e", 0.5, 0.2471, 0.7519], ["B", "2b", 0.5, 0, 0.1084], ["B", "2b", 0.5, 0, 0.8846], ["B", "4e", 0.5, 0.1135, 0.5105]], "relaxed_in": "r²SCAN", "starting_structure": "a calculated one, made by putting other elements into a structure from the Materials Project or the Crystallography Open Database and relaxing it with the learned potential PET-OMat"}, "ground_state": {"method": "r²SCAN", "program": "dft", "energy_above_hull_meV_per_atom": 34, "magnetic_order": "ferrimagnetic"}, "notes_on_the_results": {"notes": ["By Löwdin's projections, B1's p orbital along the axis of Vzz holds 0.95 electrons, and the two across it 0.92 each on average; B2's p orbital along the axis of Vzz holds 0.95 electrons, and the two across it 0.94 each on average; B3's p orbital along the axis of Vzz holds 0.90 electrons, and the two across it 0.94 each on average. These counts move charge from anions to cations, so they compare only between sites with like neighbours, and to about 0.03 electron. In our tests an imbalance of under 0.2 electron followed the gradient poorly.", "At V, Mo, Mn1 and Mn2, a coarser mesh of k-points may change the gradient by up to a quarter, or by 0.04 × 10²¹ V/m² where it is small.", "Where the asymmetry is near 1, Vzz's sign and axis say little."]}, "run_times": {"this_property": ["r²SCAN single point with electric field gradients, 2 runs (10 atoms, spin-polarised): 1.7 min (1,792 k-points) and 3.1 min (4,032 k-points) on 16 vCPUs (AMD EPYC).", "r²SCAN single point (10 atoms, 900 k-points, spin-polarised): 58 s on 16 vCPUs (AMD EPYC).", "Together these used 92 vCPU-minutes."]}}